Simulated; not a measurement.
{"formula": "Ca2AgZn4Si3", "space_group": "P-4m2", "property": "relaxed structure and formation energy", "method": {"name": "r²SCAN", "program": "dft", "known_error": "On alloys and other crystals with few anions or none in our tests, it missed measured formation enthalpies by 0.05 eV per atom and volumes by 1.5% on average. Its competing phases and elements may have used any of our builds. Put on one zero, their energies agreed within 0.13 meV per atom in nine of ten, but about one magnetic run in fifty ended in another state."}, "notes": ["A learned potential took the relaxation's first steps, and DFT finished it. No distortion of lower symmetry was looked for, except any that an order of spins or orbitals brings, so the crystal may be unstable against one.", "The hull is built from a list of measured and predicted phases of these elements, in the same method. Most of those were relaxed by a learned potential and then loosely by DFT, which in a few left the potential's cell as it was.", "In our tests the cohesive energies of 22 transition metals missed by 0.4 eV per atom on average, and a compound carries its elements' errors in proportion.", "The states at the Fermi level are averaged over about 0.1 eV.", "A label such as Zn1 counts that element's sites, in the structure's order.", "The formation energy is relative to fcc Ca, fcc Ag, hcp Zn and diamond Si.", "Our list of phases has no other structure of this formula, so none was compared."], "values": {"formation_energy_eV_per_atom": -0.313, "energy_above_hull_meV_per_atom": 38, "cohesive_energy_eV_per_atom": 3.01, "band_gap_eV": 0.0, "states_at_fermi_level_per_eV_per_atom": 0.23, "unenhanced_sommerfeld_coefficient_mJ_per_K2_per_mol_of_atoms": 0.54, "density_g_per_cm3": 4.87, "volume_Å3_per_atom": 18.18, "magnetic_order": "none", "dimensions_of_bonding": 3, "is_polar": false, "nearest_neighbours_Å": {"Zn–Si": 2.39, "Ag–Zn": 2.56, "Ca–Si": 3.13}, "neighbours": {"Ca": "6 Si (4 at 3.13 and 2 at 3.43 Å), 8 Zn (4 at 3.16 and 4 at 3.33 Å) and 2 Ag at 3.43 Å [1 more Si at 4.07 Å]", "Ag": "4 Zn at 2.56 Å, 4 Si at 2.91 Å and 4 Ca at 3.43 Å [distorted cuboctahedron]", "Zn1 and Zn2": "4 Si at 2.52 Å, 4 Zn at 2.91 Å and 4 Ca at 3.33 Å", "Zn3": "3 Si (1 at 2.39 and 2 at 2.56 Å), 2 Ag at 2.56 Å and 4 Ca at 3.16 Å", "Si1": "4 Zn at 2.56 Å, 4 Ag at 2.91 Å and 4 Ca at 3.43 Å [distorted cuboctahedron]", "Si2": "5 Zn (1 at 2.39 and 4 at 2.52 Å) and 4 Ca at 3.13 Å"}, "lowest_mixture_of_other_formulas": [{"formula": "Ca2Zn5Si3", "space_group": "P4mm", "share_of_atoms": 0.727, "formation_energy_eV_per_atom": -0.361, "structure_is_by_analogy": true}, {"formula": "Ca2AgSi3", "space_group": "Fmmm", "share_of_atoms": 0.164, "formation_energy_eV_per_atom": -0.516, "structure_is_from": "the Materials Project"}, {"formula": "Ag2Zn", "space_group": "P-62m", "share_of_atoms": 0.109, "formation_energy_eV_per_atom": -0.038, "structure_is_from": "Alexandria"}], "energy_above_that_mixture_meV_per_atom": 38}, "structure": {"cell": {"a": 4.116, "c": 10.732}, "sites": [["Ca", "2g", 0, 0.5, 0.256], ["Ag", "1a", 0, 0, 0], ["Zn", "1c", 0.5, 0.5, 0.5], ["Zn", "1d", 0, 0, 0.5], ["Zn", "2g", 0, 0.5, 0.8579], ["Si", "1b", 0.5, 0.5, 0], ["Si", "2g", 0, 0.5, 0.6355]], "relaxed_in": "r²SCAN", "before_relaxation": {"source": "a calculated one from the Alexandria database", "space_group": "P-4m2", "cell": {"a": 4.144, "c": 10.857}, "sites": [["Ca", "2g", 0, 0.5, 0.256], ["Ag", "1a", 0, 0, 0], ["Zn", "1c", 0.5, 0.5, 0.5], ["Zn", "1d", 0, 0, 0.5], ["Zn", "2g", 0, 0.5, 0.8574], ["Si", "1b", 0.5, 0.5, 0], ["Si", "2g", 0, 0.5, 0.6357]]}}, "notes_on_the_results": {"notes": ["No lower state came from starting with parallel spins."]}, "run_times": {"relaxation_and_ground_state": ["The learned potential PET-MAD, first guess at the structure, which DFT may not use (10 atoms): 16 s on 4 vCPUs (AMD EPYC).", "r²SCAN single point, 5 runs (10 atoms): from 11 s (196 k-points, light settings) to 22 s (486 k-points) on 4 vCPUs (AMD EPYC), summing to 83 s.", "r²SCAN relaxation (10 atoms, 200 k-points, 5 steps): 23 s on 4 vCPUs (AMD EPYC).", "r²SCAN single point with band energies (10 atoms, 256 k-points, bands at 126 k-points): 13 s on 16 vCPUs (AMD EPYC).", "Together these used 12 vCPU-minutes."]}}